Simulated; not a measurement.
{"formula": "MgSc2NbN4", "space_group": "P2/m", "property": "electric field gradients and quadrupole couplings", "method": {"name": "r²SCAN", "program": "dft", "known_error": "In our tests on 74 crystals, 83 quadrupole couplings of various elements lay typically 10% from the measured ones, and within 25% four times in five, though small ones can be far off."}, "notes": ["The gradients are for atoms at rest. Vzz is the tensor's principal value of largest size. A coupling is the size of eQVzz/h, for the isotope's tabulated quadrupole moment Q (Stone, IAEA, INDC(NDS)-0833, 2021). A site's number counts its element's sites in the structure's order."], "caution": "Some of these results are doubtful; see the notes after them.", "values": {"sites": {"Mg": {"Vzz_1e21_V_per_m2": -0.09, "asymmetry": 0.97, "isotope": "25Mg", "quadrupole_coupling_size_MHz": 0.428, "highest_NQR_line_MHz": 0.114}, "Sc1": {"Vzz_1e21_V_per_m2": 0.26, "asymmetry": 0.98, "isotope": "45Sc", "quadrupole_coupling_size_MHz": 1.37, "highest_NQR_line_MHz": 0.264}, "Sc2": {"Vzz_1e21_V_per_m2": 0.15, "asymmetry": 0.92, "isotope": "45Sc", "quadrupole_coupling_size_MHz": 0.776, "highest_NQR_line_MHz": 0.151}, "Nb": {"Vzz_1e21_V_per_m2": -5.34, "asymmetry": 0.41, "Vzz_axis": "towards a neighbouring N", "isotope": "93Nb", "quadrupole_coupling_size_MHz": 41.3, "highest_NQR_line_MHz": 6.79}, "N1": {"Vzz_1e21_V_per_m2": -0.61, "asymmetry": 0.61, "isotope": "14N", "quadrupole_coupling_size_MHz": 0.303, "highest_NQR_line_MHz": 0.274}, "N2": {"Vzz_1e21_V_per_m2": -0.37, "asymmetry": 0.01, "isotope": "14N", "quadrupole_coupling_size_MHz": 0.183, "highest_NQR_line_MHz": 0.138}}}, "structure": {"cell": {"a": 5.404, "b": 3.128, "c": 5.416, "beta": 108.98}, "sites": [["Mg", "1a", 0, 0, 0], ["Sc", "1e", 0.5, 0.5, 0], ["Sc", "1g", 0.5, 0, 0.5], ["Nb", "1f", 0, 0.5, 0.5], ["N", "2m", 0.2449, 0, 0.7445], ["N", "2n", 0.2433, 0.5, 0.2604]], "relaxed_in": "r²SCAN", "starting_structure": "a calculated one from the Alexandria database"}, "ground_state": {"method": "r²SCAN", "program": "dft", "energy_above_hull_meV_per_atom": 32, "magnetic_order": "none"}, "notes_on_the_results": {"notes": ["By Löwdin's projections, Nb's d orbitals hold 3.63 electrons, and dxy + dx²−y² − (dxz + dyz)/2 − dz² is +0.09, with z along the axis of Vzz. These counts move charge from anions to cations, so they compare only between sites with like neighbours, and to about 0.03 electron. A positive imbalance makes Vzz more positive, but uneven p orbitals, which aren't counted, often outweigh it.", "At Mg, Sc1, Sc2, N1 and N2, a coarser mesh of k-points may change the gradient by up to a quarter, or by 0.04 × 10²¹ V/m² where it is small.", "Where the asymmetry is near 1, Vzz's sign and axis say little."]}, "run_times": {"this_property": ["r²SCAN single point with electric field gradients, 2 runs (8 atoms): 9 s (2,000 k-points) and 18 s (4,290 k-points) on 16 vCPUs (AMD EPYC).", "r²SCAN single point (8 atoms, 960 k-points): 8 s on 16 vCPUs (AMD EPYC).", "Together these used 9.3 vCPU-minutes."]}}